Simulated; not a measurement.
{"formula": "TiTe5", "space_group": "Cmcm", "property": "surface energy and work function", "of": {"face": "(0 1 0)", "termination": "2 Te, with Te at 1.31 Å beneath it as cut"}, "method": {"name": "r²SCAN+rVV10 on a slab", "program": "dft", "known_error": "In our r²SCAN tests, work functions were 0.2 eV too low on average and up to 0.7 (37 faces of 16 crystals), and five elements' mean surface energies within 21% of measurement; compounds' are untested."}, "notes": ["The surface stress is rough: in our test on one face of a metal, it went from 0.8 to 1.9 N/m with the mesh and the thickness.", "Layers, chains or molecules can stay where the learned potential left them, with forces under the limit, so the outer atoms' moves are unsure.", "The cut breaks no bond between nearest neighbours.", "The slab is bare and stoichiometric. A learned potential (PET-OMat) chose its cut and starting positions, from which r²SCAN+rVV10 relaxed it. A reconstruction may have been missed, and no other thickness was tried.", "The values leave out spin–orbit coupling."], "caution": "The crystal's structure or ground state is in some doubt; see the notes after the results.", "structure": {"cell": {"a": 3.903, "b": 14.422, "c": 13.619}, "sites": [["Ti", "4c", 0, 0.1863, 0.25], ["Te", "4c", 0, 0.8339, 0.25], ["Te", "8f", 0, 0.2901, 0.0683], ["Te", "8f", 0, 0.4247, 0.6504]], "relaxed_in": "r²SCAN+rVV10", "starting_structure": "a calculated one, made by putting other elements into a structure from the Materials Project or the Crystallography Open Database and relaxing it with the learned potential PET-OMat", "slab": {"atoms": 24, "thickness_A": 14.4, "surface_cell": {"a": 3.9, "b": 13.62, "gamma": 90.0}}}, "values": {"surface_energy_J_per_m2": 0.15, "cleavage_energy_meV_per_A2": 18.3, "work_function_eV": 4.52, "tensile_surface_stress_averaged_over_directions_N_per_m": -0.1, "outer_atoms_move_out_from_slab_middle_A": {"Te": 0.01}}, "ground_state": {"method": "r²SCAN+rVV10", "program": "dft", "energy_above_hull_meV_per_atom": 5, "magnetic_order": "none"}, "notes_on_the_results": {"notes": ["The remaining notes are on the crystal's structure and ground state.", "The ground state's bands, in r²SCAN+rVV10, touch or overlap only slightly, and that functional can close a real gap."]}, "run_times": {"this_property": ["The learned potential PET-OMat, first guess at the structure, which DFT may not use (12 atoms): 9 s on 4 vCPUs (Intel Xeon).", "The learned potential PET-OMat, screening and relaxations of candidate slabs, 3 runs (at most 112 atoms): from 51 s (1 face) to 3.8 min (13 faces) on 16 vCPUs, summing to 6.0 min.", "r²SCAN+rVV10 relaxation in a fixed cell (24 atoms, 30 k-points, cell with vacuum, 4 steps): 62 s on 4 vCPUs (Intel Xeon 6975P-C).", "r²SCAN+rVV10 relaxation in a fixed cell, 2 runs (20 k-points, cell with vacuum): 2.5 min (36 atoms, 10 steps) and 6.8 min (48 atoms, 11 steps) on 16 vCPUs (Intel Xeon).", "r²SCAN+rVV10 single point, 3 runs (cell with vacuum): from 17 s (24 atoms, 56 k-points) to 1.9 min (48 atoms, 28 k-points) on 16 vCPUs, summing to 3.7 min.", "r²SCAN+rVV10 single point, 3 runs: from 2.0 min (12 atoms, 504 k-points) to 4.7 min (12 atoms, 532 k-points) on 4 vCPUs, summing to 10 min.", "Together these used 5.8 vCPU-hours.", "These runs were for 3 cuts of its faces together."]}}